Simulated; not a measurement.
{"formula": "CaB3O4(OH)3", "space_group": "P2_1/c", "property": "orbital make-up of the electronic states", "method": {"name": "r²SCAN, with Löwdin's projections of the states", "program": "our DFT code", "known_error": "In our tests on 61 crystals, our DFT code and VASP agreed within 0.05 eV on a centre and 1 point on a share nine times in ten, but another choice of orbitals often changes a share by 10 to 60% of itself, and typically moves a centre by 0.1 eV, or by 0.3 for an early metal's d and 0.7 for a metal's p."}, "notes": ["Our DFT code projects the states on free atoms' orbitals, made orthogonal by Löwdin's method, and our own script averages over energy, so counts and shares are approximate.", "A shell's centre is the mean energy of the middle 80% of its filled states, over all its element's atoms, and its marks are the means around their 10% and 90% points. Its count includes its share of the bonds, so a formally empty shell has one too.", "What a shell has below the lowest energy that is counted, as in the 2s bands of N, O and F, is left out, so its count can be short.", "Energies are from the valence-band top, and states are counted down to −12 eV. A shell may have gaps between its marks, so its centre is a mean and needn't be a level. Weight in a distant band can pull a mark far out, and the centre too.", "The shares of the highest filled and the lowest empty state are means over any states that are degenerate with them. Those within 0.3 eV can differ, since a flatter band nearby can outweigh that state.", "The empty d shell of Ca is projected on for the shares, and not for the counts.", "The d shell of Ca is wide enough to take in part of the neighbours' states, so its weight in the filled states can be too high.", "The remaining notes are on the crystal's structure and ground state.", "The gap in r²SCAN is typically 20 to 30% too narrow, by our tests."], "caution": "Some of these results are doubtful; see the notes after them.", "structure": {"cell": {"a": 7.225, "b": 8.113, "c": 8.356, "beta": 98.13}, "sites": [["Ca", "4e", 0.0745, 0.2074, 0.3869], ["H", "4e", 0.1346, 0.6153, 0.4219], ["H", "4e", 0.3134, 0.5487, 0.116], ["H", "4e", 0.3525, 0.0474, 0.9335], ["B", "4e", 0.2208, 0.648, 0.8878], ["B", "4e", 0.3108, 0.039, 0.168], ["B", "4e", 0.4845, 0.1911, 0.7165], ["O", "4e", 0.0765, 0.7218, 0.3832], ["O", "4e", 0.1684, 0.5452, 0.7455], ["O", "4e", 0.2023, 0.5453, 0.0366], ["O", "4e", 0.2445, 0.0552, 0.994], ["O", "4e", 0.3389, 0.2075, 0.2406], ["O", "4e", 0.4028, 0.7234, 0.8965], ["O", "4e", 0.4906, 0.5499, 0.6927]], "relaxed_in": "r²SCAN", "starting_structure": "a measured one from the Crystallography Open Database"}, "values": {"filled_shells": {"H 1s": {"electrons_per_atom": 0.4, "centre_eV": -6.0, "lower_mark_eV": -8.0, "upper_mark_eV": -3.4}, "B 2p": {"electrons_per_atom": 1.1, "centre_eV": -4.98, "lower_mark_eV": -7.2, "upper_mark_eV": -2.3}, "O 2p": {"electrons_per_atom": 5.0, "centre_eV": -2.84, "lower_mark_eV": -7.0, "upper_mark_eV": -0.4}}, "shares_within_0.3_eV_of_the_valence_band_top_percent": {"O 2p": 97, "Ca 3d": 1, "the rest": 1}, "shares_within_0.3_eV_of_the_conduction_band_bottom_percent": {"H 1s": 18, "Ca 3d": 6, "B 2p": 5, "O 2p": 4, "the rest": 67}, "shares_of_the_highest_filled_state_percent": {"O 2p": 98, "the rest": 1}, "shares_of_the_lowest_empty_state_percent": {"H 1s": 17, "Ca 3d": 5, "B 2p": 3, "O 2p": 3, "the rest": 72}}, "ground_state": {"method": "r²SCAN", "program": "our DFT code", "energy_above_hull_meV_per_atom": 0, "magnetic_order": "none"}, "notes_on_the_results": {"notes": ["The rest of the states lies in shells that aren't named, such as most elements' outer s, or in no orbital, as between the atoms. At the conduction-band bottom it is so large that the named shells are a poor description. Most metals' empty p shells aren't projected on, so their neighbours' counts and shares take in part of that weight."]}, "run_times": {"this_property": ["Our DFT code, r²SCAN single point with density of states, 2 runs (56 atoms, 36 k-points, 392-point k-mesh for the density of states): 73 to 89 s each on 16 vCPUs (AMD EPYC).", "Of these, the runs added for the analysis of the shells (methods run: r²SCAN) used 19 vCPU-minutes.", "Of these, the runs added for the analysis of the band edges (methods run: r²SCAN) used 24 vCPU-minutes.", "A calculation may also rest on runs that weren't added for it."]}}